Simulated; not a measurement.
{"film": "amorphous In–Ga–Zn oxide (In:Ga:Zn = 3:2:1)", "defect": "one added H", "method": "Plane-wave PAW DFT in VASP 6.6.1, with the potentials In_d, Ga_d_GW, Zn, O and H, at 450 eV, in a periodic amorphous cell of about 72 metal atoms, made self-consistent at the one k-point (¼, ¼, ¼). Each run begins with a rough one in PBEsol, which in a charged cell gives a BRMIX warning, as it starts from neutral atoms. Every run is a single point at a structure that r²SCAN relaxed in our DFT code, in a cell that a learned potential had quenched. A defect's structure is a minimum from a search about one site. It needn't be the lowest there, nor its charge the stable one. The cell has one defect for about 100 O, and a uniform background cancels any charge. Its O are matched to the perfect film's by the least movement, which also names any vacant site, and a distance from the defect is from the nearest of that site and its H. r²SCAN and LAK are meta-GGAs, and HSE06 is a screened hybrid. A shift is a core electron's binding energy, as XPS sees it, less its element's mean in the perfect cell. An initial-state shift has no hole, and is that of the depth of r²SCAN's 1s level, for the metals too. A shift with the hole comes from the cost in total energy of taking an electron from one atom's O 1s, In 3d, Ga 2p or Zn 2p shell and out of the cell, while the valence electrons relax, without spin, and the atoms and the other core electrons are held. That cost less the 1s level's depth is set against its mean over eight O, or two atoms of that metal, drawn at random from the perfect cell, and the difference is added to the initial-state shift. A defect's cell is aligned with the perfect one on the levels of the half of the atoms that lie furthest from the defect. The atoms described are any hydroxyl's O, the nearest metal to any H on metal and, where electrons are trapped, the nearby metal or pair of metals whose spheres gain most s electrons in r²SCAN. Beside an H, those must also match the metals that hold the electrons in our DFT code. If that leaves no O or no metal, the most changed one is added, which is that within 4 Å whose 1s level the defect moves most, up or down. In, Ga and Zn count as bonded to O within 2.65, 2.35 and 2.5 Å, and to H within 2.45, 2.2 and 2.25, and H to O within 1.3.", "film's_making": "The film is modelled by 8 cubic, periodic and stoichiometric cells of 174 atoms, with no surface and no hydrogen of their own. A learned potential cooled each from a melt, at 10 K/ps from 1,900 to 700 K, at no pressure. r²SCAN relaxed the cells to zero pressure, though a cube keeps a shear stress of about 1 GPa, and aged them: it put a vacancy (neutral, and +2) or a proton at each O, or a hydride beside each metal atom, relaxed, undid that and relaxed again, and kept any form that was over 0.04 eV lower with no O–O or metal–metal bond. A wider search can still find lower ones. A sputtered or ALD film isn't made so, and its structure may differ.", "known_errors": "An initial-state shift can have the wrong sign beside a defect: in our first 450 or so defects, r²SCAN's hole added 0.4 to 1.0 eV at a hydroxyl, and took 0.3 to 1.0 eV from a metal with trapped electrons, 0.2 ± 0.1 from a hydride's metal and 0.1 ± 0.2 from an O beside a vacancy. Beside a charged defect that was alone, with no free carriers, the shifts would be roughly 0.2 eV higher for each positive charge and lower for each negative one, which can be 100% of them, and that isn't added. The few drawn atoms leave the zero of the shifts with a hole unsure by about 0.04 eV, or 8% of a shift of 0.5 eV. In five defects' cells, a cutoff of 600 eV or four k-points moved r²SCAN's shifts by at most 0.01 eV, or 2% of their mean size. Between gases, such shifts were within about 5% of those of PySCF with all electrons, though each metal had only two or three gases. No larger cell was tried, and no second code has repeated a film.", "lab_check": "Against hydroxyls' measured O 1s shifts in eight crystalline hydroxides and oxyhydroxides, r²SCAN's were 14% (0.16 eV) off on average, mostly too small, which passes our bar of 25%. LAK's and HSE06's were 12% off. In amorphous InGaZnO₄, ZnGa₂O₄ and ZnAl₂O₄, seven separations of O 1s from a metal's line, less the same in that metal's own oxide, were 92% (0.23 eV) off in r²SCAN, which misses that bar, though the sources themselves scatter by 0.1 to 0.3 eV. The shifts of metal–metal bonds in GaSe and InSe had the right sign and were 33% too small, but are too few for a test. No shift at a vacancy or a hydride was checked.", "series": "XPS shifts: added H atoms in amorphous In–Ga–Zn oxide (In:Ga:Zn = 3:2:1)", "cell": {"name": "cell 3, site 121", "atoms_with_no_defect": "In36 Ga24 Zn12 O102", "side_Å": 12.99, "film's_density_g/cm³": 6.15}, "charge": "+1", "hydrogen_is": "a hydroxyl", "atoms_within_4_Å_of_the_defect_or_described_below,_by_their_numbers_in_this_cell,_xyz_in_Å": "H 174: 0.00 0.00 0.00; O 101: 0.30 -0.49 -0.78; O 75: 0.02 2.08 1.35; Ga 47: -1.22 -1.79 -1.23; In 12: 0.96 1.07 -2.22; O 105: 2.61 -0.48 0.75; O 110: -2.51 -0.47 -1.18; O 117: -0.72 2.21 -1.60; In 25: 2.09 1.60 1.04; O 121: -2.33 -0.29 1.75; O 142: -1.04 -2.81 0.34; In 34: 2.30 -1.83 -0.91; O 81: 2.33 2.04 -0.99; In 11: 1.68 -1.49 2.43; O 145: 1.46 0.64 3.01; O 90: 0.14 -2.42 -2.46; O 100: 1.68 -3.01 0.79; In 5: -1.19 3.33 0.21; Zn 70: -2.72 1.42 -1.81; Ga 37: -3.53 -0.57 0.38; Ga 46: -0.05 1.86 3.22; In 24: -1.97 -2.29 2.22; O 167: 2.56 -0.57 -2.73; O 129: -0.01 -0.16 -3.87; O 164: -0.07 -2.25 3.28", "atoms": [{"line": "O 1s of atom 101", "is": "a hydroxyl's O", "neighbours_(and_how_many_O_each_metal_has)": "Ga at 2.04 Å (5 O), In at 2.22 Å (6 O), In at 2.41 Å (6 O); H at 0.972 Å", "from_the_defect_Å": 0.97, "in_the_perfect_film": "Ga at 1.90 Å (5 O), In at 2.10 Å (6 O), In at 2.15 Å (6 O)", "moved_from_there_Å": 0.22, "initial-state_shift_in_r²SCAN_eV": 1.14, "of_which_the_change_from_the_perfect_film_eV": 1.62, "shift_with_the_hole_eV": {"r²SCAN": 1.8, "LAK": 1.95, "HSE06": 1.83}}, {"line": "In 3d of atom 34", "is": "the most changed metal within 4 Å", "neighbours": "O at 2.11, 2.16, 2.17, 2.23, 2.39 and 2.41 Å; nearest metal Ga at 3.06 Å", "from_the_defect_Å": 3.08, "in_the_perfect_film": "O at 2.12, 2.15, 2.18, 2.21, 2.26 and 2.49 Å; nearest metal Ga at 3.09 Å", "moved_from_there_Å": 0.07, "initial-state_shift_in_r²SCAN_eV": 0.7, "of_which_the_change_from_the_perfect_film_eV": 0.38, "shift_with_the_hole_eV": {"r²SCAN": 0.63, "LAK": 0.67, "HSE06": 0.66}}], "other_atoms_within_4_Å": {"columns": "the atom (and its neighbours), its distance from the defect in Å, its initial-state shift in r²SCAN, and the change in that from the perfect film, in eV", "rows": ["O 75 (In2Ga) 2.48 0.21 0.17", "Ga 47 (5 O) 2.49 0.17 0.28", "In 12 (6 O) 2.64 0.04 0.34", "O 105 (In4) 2.75 0.29 0.18", "O 110 (Ga2Zn) 2.82 0.11 0.05", "O 117 (In3Zn) 2.82 -0.24 0.04", "In 25 (5 O) 2.83 0.27 0.15", "O 121 (InGa2) 2.93 -0.33 0.09", "O 142 (InGa2) 3.02 -0.06 0.08", "O 81 (In3) 3.25 0.00 0.14", "In 11 (6 O) 3.31 0.65 0.06", "O 145 (In2Ga2) 3.40 0.42 0.06", "O 90 (InGa2) 3.45 0.44 0.35", "O 100 (In2Ga) 3.54 0.00 0.08", "In 5 (5 O) 3.55 0.00 0.04", "Zn 70 (5 O) 3.56 -0.04 0.01", "Ga 37 (4 O) 3.59 -0.10 0.03", "Ga 46 (5 O) 3.72 0.16 0.06", "In 24 (6 O) 3.75 -0.31 0.02", "O 167 (In2Ga2) 3.78 1.10 0.36", "O 129 (InGaZn2) 3.87 0.35 0.14", "O 164 (In3Zn) 3.98 0.43 0.03"]}, "initial-state_shifts_in_r²SCAN_of_the_cell's_101_O_other_than_a_hydroxyl's": {"mean_change_from_the_perfect_film_of_the_13_within_4_Å_eV": 0.14, "greatest_eV": {"here": 1.1, "at_the_same_sites_in_the_perfect_film": 0.74}, "number_over_+0.8_eV": {"here": 1, "at_the_same_sites_in_the_perfect_film": 0}}, "rough_addition_to_the_shifts_beside_the_defect_if_it_were_alone,_with_no_background_or_free_carriers,_as_a_point_charge_in_the_film's_calculated_static_permittivity_eV": 0.18, "mean_seconds_for_one_hole_on_16_vCPUs,_with_the_last_two_starting_from_r²SCAN's_orbitals": {"the start in PBEsol": 261, "r²SCAN": 372, "LAK": 494, "HSE06": 2807}, "run_times": ["r²SCAN ground state, with core levels and field gradients, in VASP, 2 runs (174 to 175 atoms): 846 to 928 s each on 16 vCPUs (AMD EPYC).", "single points with a core hole in r²SCAN, then LAK, then HSE06, in VASP, 2 runs (175 atoms): 3,836 to 4,035 s each on 16 vCPUs (AMD EPYC).", "LAK ground state, with core levels and field gradients, in VASP (175 atoms): 635 s on 16 vCPUs (Intel Xeon).", "HSE06 ground state, with core levels and field gradients, in VASP (175 atoms): 4,133 s on 16 vCPUs (AMD EPYC)."]}